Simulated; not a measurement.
{"formula": "Au", "space_group": "Im-3m", "property": "thermal expansion", "method": {"name": "harmonic phonons by finite displacements in r²SCAN", "program": "Our DFT code for the forces and phonopy 4.13 for the interpolation, with our own scripts for the force constants and sums", "known_error": "In our tests of r²SCAN, 11 of 136 crystals with a measured structure had an imaginary mode, and in 7 crystals whose lowest mode was at 20i to 73i cm⁻¹, VASP's lay within 9 cm⁻¹ of it."}, "notes": ["The electrons are smeared by 0.15 eV, which weakens any anomaly that comes from the Fermi surface.", "In a metal an imaginary mode can depend on the functional: in our test on a compound without moments, one of about 70i cm⁻¹ in r²SCAN was a real 75 in PBEsol.", "The k-points can move a metal's low modes far: in our tests a denser mesh raised one by half in one metal, and made a large imaginary one real in another.", "Wavevectors q are in the reciprocal axes of the conventional cell.", "The values leave out spin–orbit coupling."], "caution": "The crystal's structure or ground state is in some doubt; see the notes after the results.", "values": {"mean_linear_expansion_at_300_K_1e-6_per_K": null}, "structure": {"cell": {"a": 3.278}, "sites": [["Au", "2a", 0, 0, 0]], "relaxed_in": "r²SCAN", "starting_structure": "a calculated one from the Materials Cloud three-dimensional crystals database, as copied in the data set Massive Atomic Diversity"}, "ground_state": {"method": "r²SCAN", "program": "our DFT code", "energy_above_hull_meV_per_atom": 20, "magnetic_order": "none"}, "notes_on_the_results": {"notes": ["No expansion was calculated, since the quasi-harmonic approximation needs every phonon to be real.", "There are imaginary modes at 1 of the 8 wavevectors that were calculated. The lowest calculated mode is 13i cm⁻¹ at q = (1/4, 1/4, 0). It moves the atoms mostly across the wavevector. So the crystal, as calculated, would probably distort at 0 K, unless zero-point motion prevents it. Heat can make such a structure stable, which harmonic phonons can't show.", "The remaining notes are on the crystal's structure and ground state.", "Another structure of this formula, one from the Materials Project in space group Fm-3m, lies 20 meV per atom below the crystal."]}, "run_times": {"this_property": ["Our DFT code, r²SCAN single point, 5 runs: from 4 s (1 atom, 24×24×24 k-mesh) to 22 s (2 atoms, 6,912 k-points) on 4 vCPUs (AMD EPYC), summing to 48 s.", "Our DFT code, r²SCAN single point, 10 runs: from 12 s (2 atoms, 6,912 k-points) to 52 s (4 atoms, 8,000 k-points) on 16 vCPUs (AMD EPYC), summing to 4.1 min.", "phonopy, phonon spectrum and thermal properties from given force constants (1 atom): 1 s on 4 vCPUs (AMD EPYC).", "phonopy, phonon density of states from given force constants (1 atom): 2 s on 4 vCPUs (Intel Xeon).", "Together these used 69 vCPU-minutes."]}}